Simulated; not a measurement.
{"formula": "Ca3Rh2Ge3O12", "space_group": "Ia-3d", "property": "elastic stiffness", "method": {"name": "r²SCAN, from the stresses under strains of about 1% with the atoms relaxed, at 0 K", "program": "dft", "known_error": "In our tests of r²SCAN on semiconductors and insulators without moments, the bulk modulus was typically 6% from the measured one (167 crystals), and the shear modulus 4%, mostly too high (57)."}, "notes": ["The constants are the independent ones, in Voigt's notation.", "The first three moduli are a polycrystal's, as Hill's means of Reuss's and Voigt's bounds, and they give the sound speeds and the Debye temperature. The hydrostatic bulk modulus is a single crystal's, in the limit of zero pressure. The minimum conductivity is Cahill's estimate of what vibrations alone would carry in the same solid fully disordered, at high temperature, and isn't the crystal's.", "An elastically stable crystal can still have unstable vibrations.", "The remaining notes are on the crystal's structure and ground state.", "In our tests on compounds of Rh, Ir, Pd, Pt or Au with oxygen or a halogen, the gap in r²SCAN was typically 30 to 50% narrower than HSE06's, which may itself be too wide."], "values": {"bulk_modulus_GPa": 146, "shear_modulus_GPa": 67.1, "young_modulus_GPa": 174, "poisson_ratio": 0.3, "elastically_stable": true, "elastic_constants_GPa": {"C11": 253, "C12": 92.5, "C44": 59.5}, "density_g_per_cm3": 5.18, "hydrostatic_bulk_modulus_GPa": 146, "bulk_modulus_bounds_GPa": [146, 146], "shear_modulus_bounds_GPa": [66.4, 67.7], "universal_anisotropy_index": 0.1, "bulk_over_shear_modulus": 2.17, "young_moduli_along_x_y_z_GPa": [203, 203, 203], "linear_compressibilities_along_x_y_z_per_TPa": [2.28, 2.28, 2.28], "longitudinal_sound_speed_km_per_s": 6.74, "transverse_sound_speed_km_per_s": 3.6, "mean_sound_speed_km_per_s": 4.02, "debye_temperature_K": 526, "minimum_lattice_thermal_conductivity_W_per_m_K": 1.5}, "structure": {"cell": {"a": 12.36}, "sites": [["Ca", "24c", 0.125, 0, 0.25], ["Rh", "16a", 0, 0, 0], ["Ge", "24d", 0.375, 0, 0.25], ["O", "96h", 0.0338, 0.0532, 0.6536]], "relaxed_in": "r²SCAN", "starting_structure": "a calculated one from the Materials Project"}, "ground_state": {"method": "r²SCAN", "program": "dft", "energy_above_hull_meV_per_atom": 0, "magnetic_order": "none"}, "run_times": {"this_property": ["r²SCAN relaxation in a fixed cell for the elastic constants, 2 runs (80 atoms, 3×3×3 k-mesh, 5 steps): 5 s each on one H100 GPU.", "r²SCAN relaxation in a fixed cell for the elastic constants (80 atoms, 3×3×3 k-mesh, 2 steps): 48 s on 4 vCPUs (AMD EPYC 9R45).", "Together these used 3.2 vCPU-minutes and 10 s of an H100."]}}